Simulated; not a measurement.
{"formula": "Au2Cl3", "space_group": "Fdd2", "property": "magnetic ground state among collinear orders", "method": {"name": "r²SCAN+rVV10", "program": "dft", "known_error": "On insulators without a U in our tests, it told rightly whether a magnet has a net moment or is an antiferromagnet in 124 of 135, missed measured ordered moments by 0.4 μB on average, and gave an order to 9 of 22 that really have none. Its competing phases and elements may have used any of our builds. Put on one zero, their energies agreed within 0.13 meV per atom in nine of ten, but about one magnetic run in fifty ended in another state."}, "notes": ["The moments are spins alone, and a site's is that within a sphere whose radius is about 0.4 of its atom's shortest bond.", "A label such as Cl1 counts that element's sites, in the structure's order.", "The values with spin–orbit coupling rest on a further run, with no atom moved and the spins started along c. All the others leave it out.", "The ground state's two gaps alone don't show whether spin–orbit coupling has inverted the bands.", "With spin–orbit coupling a gap in r²SCAN+rVV10 is usually too narrow, unless the bands are inverted, so it needn't be nearer the real one than the gap without."], "caution": "Some of these results are doubtful; see the notes after them.", "structure": {"cell": {"a": 6.336, "b": 11.057, "c": 13.685}, "sites": [["Au", "16b", 0.0713, 0.1883, 0], ["Cl", "8a", 0, 0, 0.6067], ["Cl", "16b", -0.0026, 0.1601, 0.165]], "relaxed_in": "r²SCAN+rVV10", "starting_structure": "a calculated one from the Alexandria database"}, "values": {"magnetic_order": "antiferromagnetic", "kind_of_order_is_decided_in_this_method": true, "net_moment_μB_per_formula_unit": 0.0, "site_moments_μB": {"Au": [0.23, -0.23], "Cl1": [0.1, -0.1], "Cl2": [0.11, -0.11, 0.02, -0.02]}, "with_spin_orbit": {"sizes_of_spin_moments_μB": {"Au": 0.22}}, "without_it_on_the_same_k_points": {"sizes_of_spin_moments_μB": {"Au": 0.23}}, "list_of_orders": [{"order": "the ground state's order (spins opposed in 3/4 of the Au–Au pairs at 4.01 Å and half at 4.26 Å)", "energy_meV_per_magnetic_atom": -4.5}, {"order": "spins opposed in half of the Au–Au pairs at 4.01 Å and all at 4.26 Å", "energy_meV_per_magnetic_atom": -3.8}, {"order": "spins opposed in all of the Au–Au pairs at 4.01 Å and none at 4.26 Å", "energy_meV_per_magnetic_atom": -3.4}, {"order": "spins opposed in half of the Au–Au pairs at 4.01 Å and none at 4.26 Å", "energy_meV_per_magnetic_atom": -2.0}, {"order": "parallel spins", "energy_meV_per_magnetic_atom": 0}]}, "ground_state": {"method": "r²SCAN+rVV10", "program": "dft", "energy_above_hull_meV_per_atom": 85}, "notes_on_the_results": {"notes": ["By their coarse meshes of k-points, the list's energies can be several meV off.", "The crystal's relaxation moved far from the starting structure.", "Spins are parallel out to 2.64 Å, and opposed in 3/4 of the Au–Au pairs at 4.02 Å and in half at 4.26 Å.", "This is the lowest state found from 15 collinear starts. The list's distances and energies, per Au, are from rougher runs with fewer k-points, on the structure relaxed from parallel spins. With the two compared states relaxed and with the full k-points, this state lies 6.5 meV per Au below parallel spins. The list leaves out the state without moments, which lies at +24.", "In its magnetic order, a distortion strains the crystal by up to 1.0% and shifts atoms by up to 0.05 Å, which is averaged out in the structure that is given. Before that averaging, half of Au has 3 Cl (1 at 2.33, 1 at 2.37 and 1 at 2.58 Å) and half has 3 Cl (1 at 2.33, 1 at 2.36 and 1 at 2.62 Å).", "In r²SCAN+rVV10, a gap as narrow as this crystal's is often half the real one, or less."]}}